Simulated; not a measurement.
{"title": "Infrared bands of the groups that end fluorinated monoclinic ZrO₂(-111), with 18.0 F per nm²", "sort": "a face's ending", "surface": "fluorinated monoclinic ZrO₂(-111), with 18.0 F per nm²", "series": [{"series": "faces that are ended with F", "what_changes": "the surface", "here": "fluorinated monoclinic ZrO₂(-111), with 18.0 F per nm²"}], "method": {"structures": "The slab was cut from the bulk crystal, with 3 trilayers, of which the lowest is held. Some of the top layer's O were each exchanged for two F, at places that were sought with the learned potential PET-MAD and ranked in r²SCAN+rVV10. That layer is an oxyfluoride, with about a quarter of the F below the surface. Its back has the same ending, which is held too. r²SCAN+rVV10 in our DFT code relaxed the slab. The periodic cell is 11.97 by 12.18 Å at 114°, with about 10 Å of vacuum along z. For this record each method relaxed all but the 48 held atoms again, in that same cell, by our quasi-Newton optimiser on VASP's forces, to 0.015 eV/Å unless a doubt says otherwise.", "dft": "Plane-wave PAW DFT in VASP 6.6.1, with a cutoff of 520 eV, the Γ point alone, Gaussian smearing of 0.01 eV, a dipole correction, and no spin unless a note says so. A value is r²SCAN+rVV10's unless it names another method.", "vibrations": "Each method's force constants are from central differences of its forces, at ±0.03 Å, or ±0.015 Å for an H on C, N, O, F or another H. Only the atoms whose positions are listed move: the top's ending groups, and usually the atoms that hold them. The others are held in place, and atoms that a translation of the slab relates share their constants.", "bands": "A band gathers nearby modes with one assignment, and gives their summed intensity and their mean wavenumber, weighted by the intensities of r²SCAN+rVV10's modes. Another method's modes, and those with every moving H replaced by D, are matched by overlap, and left out where that is poor. Modes under 300 cm⁻¹ aren't given, nor the slab's own, nor most that are dark because like groups move out of phase. A band's coupling is the kinetic energy that the held neighbours would have as free masses, as a share of its own. It's stated from 4%, where the band is less sure, and the band is left out from 8%, or from 30% for a ligand's own motion. Some that are given still lie among the slab's own phonons, and would mix with them.", "assignments": "Our code makes the assignments, by each bond's share of the potential energy and the bends' kinetic energies. Shares are rough for bends, and for bonds in a ring or a bridge, so a name with a share under half is unsure too. “On” lists a group's bonded neighbours, and a dash says nothing of a bond's order. Symmetric and antisymmetric compare a bridge's bonds to like atoms, and otherwise the like bonds of the atom that is named first. A skeletal bend changes the directions of the named atom's bonds to heavy atoms. Its share is scaled down above 1100 cm⁻¹, where such motion is mostly recoil. A force constant is the Cartesian one between the bond's two atoms, along the bond, and not a valence one.", "intensities": "An intensity is the usual double-harmonic one, per mole of cells, for only the named directions of the field. The normal one is from the slope of the whole cell's dipole, so it includes the slab's screening, and is that for a field in the vacuum. The in-plane one sums both directions, from PBEsol's Born charges by perturbation theory, with no dipole correction. These are rough on so few k-points, and what their sum misses zero by is taken off the slab's own heavy atoms."}, "known_errors": ["Against 27 measured bands of groups on oxides and nitrides, mostly as powders or films, r²SCAN+rVV10's wavenumbers (with anharmonicity for stretches of H, and otherwise harmonic) are a median 1.5% off, or 27 cm⁻¹, with 11 too high. 25 are within 6%, and the worst is 9% off. Of 24 differences of 20 cm⁻¹ or more between like bands, 19 have the right sign, and their median error is 60%. 2 more measured bands couldn't be matched with a calculated one. 1 hadn't finished, and couldn't turn the verdict. That missed our marks, which were a median of 2.5%, nine in ten within 6%, four signs in five, and differences to 50%.", "Intensities weren't checked on surfaces. In 21 measured bands of 8 small gases, r²SCAN+rVV10's are a median 18% off, and lie between 0.7 and 1.6 times the measured ones, which are themselves unsure by 10 to 20%.", "On 10 structures, letting one more shell of atoms move moved the bands above 1200 cm⁻¹ by a median of under 0.1% (at most 0.9%), and moved or split the lower ones by a median 0.7% (at most 7.4%). The former's intensities of over 10 km/mol changed by a median of under 1% (at most 87%).", "On 10 structures, a cutoff of 800 eV with finer grids (or on a metal a finer k-mesh and semicore shells) moved the bands above 1200 cm⁻¹ by a median 0.4% (at most 0.9%), and moved or split the lower ones by a median 0.2% (at most 2.1%). The former's intensities of over 10 km/mol changed by a median 3% (at most 25%).", "Wavenumbers are unscaled, and are for this one structure at rest, with its periodic images moving in phase. Overtones, Fermi resonances, line widths, temperature, other conformers and sites, and coupling to groups that are held are all left out."], "on_this_surface": {"moving_atoms": "Zr₁₂F₂₄", "modes_given": "18 of 108", "bands": [{"assignment": "Zr–F stretch of F on Zr", "at": "F127 F128 F129 F130 F131 F132", "modes": 6, "harmonic_per_cm": {"r²SCAN+rVV10": 654, "rev-vdW-DF2": 638, "PBEsol": 650}, "range_per_cm": [632, 684], "by_field_per_cm": {"normal": 683, "in_plane": 634}, "normal_intensity_km_per_mol": {"r²SCAN+rVV10": 320, "rev-vdW-DF2": 280, "PBEsol": 280}, "in_plane_intensity_km_per_mol": {"PBEsol": 420}, "bond_Å": {"r²SCAN+rVV10": 1.892, "rev-vdW-DF2": 1.9, "PBEsol": 1.888}, "force_constant_eV_per_Å2": 22.6}, {"assignment": "Zr–F stretch of F on two Zr", "at": "F118 F119 F120 F124 F125 F126", "share_percent": 73, "mixed_with": "antisymmetric Zr–F stretch of F on three Zr (18%)", "coupling_percent": 5, "modes": 8, "harmonic_per_cm": {"r²SCAN+rVV10": 538, "rev-vdW-DF2": 523, "PBEsol": 527}, "range_per_cm": [521, 554], "by_field_per_cm": {"normal": 545, "in_plane": 537}, "normal_intensity_km_per_mol": {"r²SCAN+rVV10": 63, "rev-vdW-DF2": 57, "PBEsol": 59}, "in_plane_intensity_km_per_mol": {"PBEsol": 740}, "bond_Å": {"r²SCAN+rVV10": 2.029, "rev-vdW-DF2": 2.035, "PBEsol": 2.023}, "force_constant_eV_per_Å2": 11.1}, {"assignment": "antisymmetric Zr–F stretch of F on three Zr", "at": "F115 F116 F117", "share_percent": 49, "mixed_with": "Zr–F stretch of F on two Zr (49%)", "modes": 1, "harmonic_per_cm": {"r²SCAN+rVV10": 512, "rev-vdW-DF2": 504, "PBEsol": 502}, "normal_intensity_km_per_mol": {"r²SCAN+rVV10": 4.8, "rev-vdW-DF2": 3.5, "PBEsol": 4.7}, "in_plane_intensity_km_per_mol": {"PBEsol": 83}, "bond_Å": {"r²SCAN+rVV10": 2.08, "rev-vdW-DF2": 2.085, "PBEsol": 2.08}, "force_constant_eV_per_Å2": 9.1}, {"assignment": "Zr–F stretch of F on two Zr", "at": "F121 F122 F123", "share_percent": 54, "mixed_with": "antisymmetric Zr–F stretch of F on three Zr (37%)", "coupling_percent": 6, "modes": 3, "harmonic_per_cm": {"r²SCAN+rVV10": 464, "rev-vdW-DF2": 458, "PBEsol": 458}, "normal_intensity_km_per_mol": {"r²SCAN+rVV10": 3.0, "rev-vdW-DF2": 2.5, "PBEsol": 5.4}, "in_plane_intensity_km_per_mol": {"PBEsol": 250}, "bond_Å": {"r²SCAN+rVV10": 2.082, "rev-vdW-DF2": 2.084, "PBEsol": 2.073}, "force_constant_eV_per_Å2": 8.5}], "strongest_left_out_for_their_coupling": ["antisymmetric Zr–F stretch of F on three Zr", "Zr–F stretch of F on three Zr", "antisymmetric Zr–F stretch of F on two Zr", "Zr–F stretch of F on two Zr", "skeletal bend at Zr on four F and three O"], "agreement": "rev-vdW-DF2's wavenumbers lie a mean 2.0% below r²SCAN+rVV10's, and it agrees on the order of 6 of 6 pairs of bands 20 to 200 cm⁻¹ apart. PBEsol's wavenumbers lie a mean 1.5% below r²SCAN+rVV10's, and it agrees on the order of 6 of 6 pairs of bands 20 to 200 cm⁻¹ apart.", "positions_Å": "F94 0.19 0.10 12.72; F95 6.51 3.80 12.72; F96 12.83 7.51 12.72; Zr97 14.16 9.23 12.90; Zr98 7.84 5.52 12.90; Zr99 1.52 1.82 12.90; F100 6.23 8.69 13.11; F101 12.55 12.39 13.11; F102 -0.09 4.98 13.11; Zr103 -1.82 -0.34 13.38; Zr104 4.50 3.37 13.38; Zr105 10.82 7.07 13.38; Zr106 8.27 9.38 13.56; Zr107 14.59 13.09 13.56; Zr108 1.95 5.68 13.56; Zr112 -1.41 3.39 13.86; Zr113 4.91 7.09 13.86; Zr114 11.23 10.80 13.86; F115 -3.01 -1.83 14.18; F116 3.31 1.88 14.18; F117 9.63 5.58 14.18; F118 0.35 2.18 14.51; F119 12.99 9.59 14.51; F120 6.67 5.89 14.51; F121 15.39 14.58 14.72; F122 9.07 10.88 14.72; F123 2.75 7.17 14.72; F124 -0.48 -0.77 14.82; F125 5.84 2.94 14.82; F126 12.16 6.64 14.82; F127 8.10 8.23 15.05; F128 14.42 11.93 15.05; F129 1.78 4.52 15.05; F130 5.24 7.61 15.64; F131 -1.08 3.91 15.64; F132 11.56 11.32 15.64"}, "run_times": ["r²SCAN+rVV10 relaxation in VASP, after a rough warm-up in PBEsol, 2 runs (132 atoms): 1,326 to 8,919 s each on 32 vCPUs (AMD EPYC).", "r²SCAN+rVV10 force constants and dipole derivatives by finite differences in VASP, after a rough warm-up in PBEsol, 5 runs (132 atoms): 3,138 to 11,462 s each on 32 vCPUs (AMD EPYC, Intel Xeon).", "rev-vdW-DF2 relaxation in VASP, after a rough warm-up in PBEsol, 2 runs (132 atoms): 449 to 5,751 s each on 32 vCPUs (AMD EPYC, Intel Xeon).", "rev-vdW-DF2 force constants and dipole derivatives by finite differences in VASP, after a rough warm-up in PBEsol, 5 runs (132 atoms): 1,304 to 4,255 s each on 32 vCPUs (AMD EPYC, Intel Xeon).", "PBEsol relaxation in VASP, after a rough warm-up in PBEsol, 2 runs (132 atoms): 922 to 10,597 s each on 16 vCPUs (AMD EPYC).", "PBEsol force constants and dipole derivatives by finite differences in VASP, after a rough warm-up in PBEsol, 5 runs (132 atoms): 1,809 to 4,677 s each on 16 vCPUs (AMD EPYC).", "PBEsol Born charges by perturbation theory in VASP, after a rough warm-up in PBEsol (132 atoms): 10,320 s on 16 vCPUs (AMD EPYC)."]}